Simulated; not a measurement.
{"formula": "Sr6Au2S", "space_group": "Pnnm", "property": "relaxed structure and formation energy", "method": {"name": "r²SCAN", "program": "dft", "known_error": "On alloys and other crystals with few anions or none in our tests, it missed measured formation enthalpies by 0.05 eV per atom and volumes by 1.5% on average. Its competing phases and elements may have used any of our builds. Put on one zero, their energies agreed within 0.13 meV per atom in nine of ten, but about one magnetic run in fifty ended in another state."}, "notes": ["A learned potential took the relaxation's first steps, and DFT finished it. No distortion of lower symmetry was looked for, except any that an order of spins or orbitals brings, so the crystal may be unstable against one.", "The values with spin–orbit coupling rest on a further run, with no atom moved. All the others leave it out.", "The hull is built from a list of measured and predicted phases of these elements, in the same method. Most of those were relaxed by a learned potential and then loosely by DFT, which in a few left the potential's cell as it was.", "In our tests the cohesive energies of 22 transition metals missed by 0.4 eV per atom on average, and a compound carries its elements' errors in proportion.", "The states at the Fermi level are averaged over about 0.1 eV.", "A label such as Sr1 counts that element's sites, in the structure's order.", "The formation energy is relative to fcc Sr (ferromagnetic in r²SCAN, unlike the real metal; the moments lower that metal by about 8 meV per Sr atom), fcc Au and orthorhombic S₈.", "Our list of phases has no other structure of this formula, so none was compared."], "values": {"formation_energy_eV_per_atom": -0.879, "energy_above_hull_meV_per_atom": 68, "cohesive_energy_eV_per_atom": 3.16, "band_gap_eV": 0.0, "states_at_fermi_level_per_eV_per_atom": 0.5, "unenhanced_sommerfeld_coefficient_mJ_per_K2_per_mol_of_atoms": 1.19, "density_g_per_cm3": 4.34, "volume_Å3_per_atom": 40.45, "magnetic_order": "none", "formation_energy_with_spin_orbit_eV_per_atom": -0.881, "band_gap_with_spin_orbit_eV": 0.0, "states_at_fermi_level_with_spin_orbit_per_eV_per_atom": 0.52, "dimensions_of_bonding": 3, "is_polar": false, "nearest_neighbours_Å": {"Sr–S": 3.01, "Sr–Au": 3.11}, "neighbours": {"Sr1": "1 S at 3.04 Å and 2 Au at 3.15 Å", "Sr2": "1 S at 3.01 Å and 2 Au at 3.11 Å", "Au": "6 Sr (4 at 3.11 and 2 at 3.15 Å) [octahedron, angles 85 to 94°]", "S": "6 Sr (4 at 3.01 and 2 at 3.04 Å) [SSr₆ octahedron]"}, "lowest_mixture_of_other_formulas": [{"formula": "Sr5Au2", "space_group": "C2/c", "share_of_atoms": 0.778, "formation_energy_eV_per_atom": -0.513, "structure_is_by_analogy": true}, {"formula": "SrS", "space_group": "Fm-3m", "share_of_atoms": 0.222, "formation_energy_eV_per_atom": -2.464, "structure_is_from": "the Materials Project"}], "energy_above_that_mixture_meV_per_atom": 68}, "structure": {"cell": {"a": 7.217, "b": 7.69, "c": 13.117}, "sites": [["Sr", "4g", 0.2339, 0.1707, 0], ["Sr", "8h", 0.2398, 0.6644, 0.1614], ["Au", "4e", 0, 0, 0.1763], ["S", "2c", 0, 0.5, 0]], "relaxed_in": "r²SCAN", "before_relaxation": {"source": "a calculated one from the Alexandria database", "space_group": "Pnnm", "cell": {"a": 7.216, "b": 7.724, "c": 13.174}, "sites": [["Sr", "4g", 0.2377, 0.1709, 0], ["Sr", "8h", 0.2413, 0.6645, 0.1607], ["Au", "4e", 0, 0, 0.1752], ["S", "2c", 0, 0.5, 0]]}}, "notes_on_the_results": {"notes": ["The relaxation ended with a net 0.49 μB in its cell of 18 atoms, which counts as only a trace, so the final run had no spin."]}, "run_times": {"relaxation_and_ground_state": ["The learned potential PET-MAD, first guess at the structure, which DFT may not use (18 atoms): 9 s on 4 vCPUs (AMD EPYC).", "r²SCAN single point, 2 runs (18 atoms): 34 s (48 k-points, light settings) and 95 s (18 k-points, spin-polarised) on 4 vCPUs (Intel Xeon).", "r²SCAN single point (18 atoms, 48 k-points, spin-polarised, light settings): 25 s on 16 vCPUs (Intel Xeon).", "r²SCAN relaxation, 2 runs (18 atoms): 35 s (120 k-points, 3 steps) and 2.8 min (75 k-points, spin-polarised, 6 steps) on 16 vCPUs (Intel Xeon).", "r²SCAN single point with band energies (18 atoms, 64 k-points, bands at 94 k-points): 52 s on 16 vCPUs (Intel Xeon).", "r²SCAN single point with density of states (18 atoms, 32 k-points, 256-point k-mesh for the density of states): 42 s on 16 vCPUs (Intel Xeon).", "r²SCAN+SOC single point with density of states (18 atoms, 32 k-points, 256-point k-mesh for the density of states): 93 s on 16 vCPUs (Intel Xeon).", "Together these used 2.0 vCPU-hours."]}}